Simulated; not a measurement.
{"formula": "Na2ZrSi4O11", "space_group": "C2/c", "property": "Bader charges", "method": {"name": "r²SCAN, with Bader's analysis of the density", "program": "our DFT code", "known_error": "In our tests on over 100 crystals, our DFT code's and VASP's mean charges of an element differed by 0.01 e in the median, and by about 0.3 e at most, in perchlorates, where our DFT code's match a calculation with all the electrons."}, "notes": ["Sites are numbered by element in the order of the structure's list, and are given only where an element's atoms differ by 0.05 e or more.", "A Bader charge is not an oxidation state: in a salt it's usually smaller, and in an alloy it also counts how the atoms share the space.", "Our own script averages the atoms' charges, and gives any maximum of the density on a bond between two like atoms of a non-metal or metalloid to those atoms.", "The remaining notes are on the crystal's structure and ground state.", "The gap in r²SCAN is typically 20 to 30% too narrow, by our tests."], "values": {"mean_charges_e": {"Na": 0.9, "Zr": 2.8, "Si": 3.34, "O": -1.63}, "charges_of_unlike_sites_e": {"O1": -1.7, "O2": -1.59, "O3": -1.7, "O4": -1.7, "O5": -1.57, "O6": -1.57}, "mean_basin_volumes_Å3": {"Na": 9.4, "Zr": 10.0, "Si": 2.8, "O": 17.7}}, "structure": {"cell": {"a": 11.061, "b": 10.128, "c": 8.582, "beta": 100.43}, "sites": [["Na", "4e", 0, 0.5752, 0.25], ["Na", "4e", 0, 0.8928, 0.25], ["Zr", "4c", 0.25, 0.25, 0], ["Si", "8f", 0.0503, 0.2837, 0.4279], ["Si", "8f", 0.2356, 0.0711, 0.3607], ["O", "4e", 0, 0.3402, 0.25], ["O", "8f", 0.0553, 0.2691, 0.9678], ["O", "8f", 0.1162, 0.1419, 0.4162], ["O", "8f", 0.1428, 0.4, 0.5043], ["O", "8f", 0.2102, 0.0845, 0.8528], ["O", "8f", 0.2393, 0.3665, 0.8019]], "relaxed_in": "r²SCAN", "starting_structure": "a measured one from the Crystallography Open Database"}, "ground_state": {"method": "r²SCAN", "program": "our DFT code", "energy_above_hull_meV_per_atom": 0, "magnetic_order": "none"}, "run_times": {"this_property": ["Our DFT code, r²SCAN single point with Bader charges (36 atoms, 100 k-points): 18 s on 16 vCPUs (AMD EPYC)."]}}